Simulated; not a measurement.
{"material": "amorphous NbScO₄ on GaN", "family": "amorphous insulators on GaN and silicon carbide", "design": {"channel": "GaN", "host": "Sc", "guest": "Nb", "share": 0.5, "nitrogen": 0}, "what": "one cell of amorphous NbScO₄", "formula": "Nb17Sc17O68", "method": "Quenched from the melt with the learned potential PET-MAD, which also gave the vibrations, and relaxed with its cell in r²SCAN (our DFT code). The gap with vibrations is from one snapshot, so its difference from the gap at rest is noisy. A gap is at Γ. It passes over one filled level for every 20 anions, and up to as many empty ones that are spread over fewer than ten atoms. Our DFT code is version 0.2.0, and VASP is version 6.6.1, in our patched build r10. PET-MAD gives forces in two ways, as the gradient of its energy and by a quicker direct prediction, which needn't agree with it. This cell was quenched with the gradient, and the glasses in the method's own check against measurements with the direct forces. The optical permittivity is from r²SCAN in VASP.", "check_against_measurements": {"summary": "Barriers for holes were compared with 18 photoemission values from three groups, mostly of simple oxides on GaN. A change of insulator within one group's values was 0.63 eV off, against 1.03 eV for predicting no change, but among the metal oxides alone it was hardly better than predicting no change. Barriers for electrons failed the same check (1.6 eV off, no better than no change), and oxynitrides, the interface's own dipole and the other properties are unchecked.", "properties": {"barrier for holes": {"bar": "missed, with an error in a change of 0.63 eV, where 0.5 was allowed and predicting no change gives 1.03", "least_change_taken_as_resolved": "0.65 eV"}}, "failed": {"barrier for electrons": "an error in a change of 1.63 eV, against a bar of 0.50 and 1.60 for predicting no change"}}, "known_limit": "Against 12 measured cases on GaN and SiC, ten of this method's conduction edges were within about 0.8 eV, as often high as low. MgO's was about 3 eV too low, and that of an oxide of Al and Ti 1.5 eV too high. So a change in the barrier for electrons between insulators was no better than predicting none.", "caveats": ["By our own rule, a cell is partly crystallised if its cations' strongest Bragg peak is over half a perfect crystal's. Glassy ones have 0.15 to 0.4 of it, and some lie between.", "The hybrid's gaps of these glasses can miss those of real films by about 2 eV either way. Silica's is 9.9 eV against a measured 8.9 (Afanas'ev and Stesmans, 2000), and MgO's barriers on GaN are 2.3 eV for holes and 0.1 for electrons, against a measured 1.2 and 2.8 (Supardan and colleagues, 2019)."], "quench_ps": 13.8, "partly_crystallised": false, "density_g_cm3": 4.086, "optical_permittivity_zz": 4.225, "gap_ev": {"r2scan": 3.748, "hse06": 4.834, "dielectric_dependent_pbe0": 5.482, "dielectric_dependent_pbe0_with_vibrations": 5.205}, "cations": {"Nb": {"anions_around": 5.706, "median_bond_angstrom": 1.961}, "Sc": {"anions_around": 6.059, "median_bond_angstrom": 2.11}}, "largest_force_left_ev_angstrom": 0.05, "structure_from_learned_potential": {"lattice_angstrom": [[11.183, 0.0, 0.0], [0.0, 11.183, 0.0], [0.0, 0.0, 11.183]], "sites_fractional": [["O", 0.473, 0.7935, 0.782], ["O", 0.7569, 0.9375, 0.0709], ["O", 0.9811, 0.8257, 0.4836], ["O", 0.0742, 0.5729, 0.2883], ["Sc", 0.7238, 0.0759, 0.3538], ["Sc", 0.0818, 0.8056, 0.9625], ["O", 0.1747, 0.3676, 0.0185], ["Sc", 0.1832, 0.2372, 0.6045], ["O", 0.3927, 0.227, 0.3093], ["O", 0.5305, 0.4369, 0.3561], ["Nb", 0.6143, 0.8277, 0.8652], ["O", 0.441, 0.3443, 0.5946], ["Sc", 0.4767, 0.1998, 0.4722], ["O", 0.657, 0.8747, 0.6355], ["O", 0.0152, 0.9761, 0.9244], ["Nb", 0.2091, 0.6629, 0.2437], ["Nb", 0.6609, 0.0501, 0.6491], ["Sc", 0.0744, 0.4434, 0.4426], ["O", 0.499, 0.049, 0.0693], ["Nb", 0.3786, 0.1206, 0.1559], ["O", 0.8067, 0.004, 0.5038], ["Sc", 0.066, 0.5634, 0.7404], ["O", 0.9542, 0.3864, 0.5915], ["Nb", 0.4999, 0.8327, 0.3347], ["O", 0.7031, 0.4332, 0.5361], ["O", 0.8291, 0.1064, 0.9453], ["O", 0.8356, 0.7993, 0.3006], ["O", 0.2235, 0.5387, 0.8395], ["O", 0.623, 0.231, 0.3529], ["O", 0.7339, 0.7244, 0.8385], ["O", 0.82, 0.6655, 0.092], ["O", 0.3977, 0.6308, 0.9511], ["O", 0.408, 0.8779, 0.4796], ["Nb", 0.1345, 0.7377, 0.5213], ["O", 0.0755, 0.26, 0.4456], ["O", 0.2475, 0.6366, 0.4481], ["O", 0.1749, 0.6998, 0.6807], ["O", 0.6069, 0.7078, 0.2274], ["O", 0.2389, 0.8068, 0.8743], ["O", 0.8377, 0.237, 0.3895], ["Sc", 0.8401, 0.5905, 0.9143], ["Sc", 0.9935, 0.8947, 0.3041], ["Nb", 0.5925, 0.3669, 0.9964], ["Nb", 0.3181, 0.6808, 0.8088], ["O", 0.5938, 0.0626, 0.4901], ["O", 0.3019, 0.1253, 0.5094], ["O", 0.5192, 0.4781, 0.1101], ["Sc", 0.4962, 0.7726, 0.5953], ["O", 0.2424, 0.083, 0.0947], ["Nb", 0.0215, 0.3213, 0.0251], ["Sc", 0.945, 0.0933, 0.8008], ["O", 0.8851, 0.0426, 0.2537], ["O", 0.7424, 0.4414, 0.2216], ["O", 0.3963, 0.2965, 0.0996], ["O", 0.5186, 0.141, 0.6732], ["O", 0.3822, 0.7466, 0.2404], ["O", 0.5755, 0.7905, 0.0195], ["O", 0.5635, 0.2266, 0.8818], ["Sc", 0.3183, 0.4628, 0.9865], ["Nb", 0.8416, 0.5247, 0.5752], ["O", 0.0198, 0.6009, 0.5532], ["O", 0.0425, 0.144, 0.6561], ["O", 0.3734, 0.9903, 0.2936], ["Nb", 0.9195, 0.0199, 0.0626], ["O", 0.9942, 0.8732, 0.1228], ["O", 0.7907, 0.1512, 0.6842], ["O", 0.9964, 0.3549, 0.2144], ["O", 0.1124, 0.0399, 0.3491], ["Nb", 0.4425, 0.2779, 0.7562], ["Sc", 0.9095, 0.5135, 0.2049], ["O", 0.3984, 0.6276, 0.6506], ["O", 0.8963, 0.9109, 0.715], ["O", 0.7005, 0.4635, 0.9286], ["O", 0.2908, 0.2278, 0.7622], ["O", 0.6408, 0.9945, 0.8281], ["O", 0.3165, 0.5351, 0.1689], ["Sc", 0.9982, 0.1932, 0.2909], ["O", 0.9331, 0.4669, 0.0227], ["O", 0.0096, 0.1601, 0.1056], ["Nb", 0.4045, 0.3944, 0.2553], ["O", 0.1939, 0.897, 0.5532], ["Sc", 0.3422, 0.4946, 0.5343], ["O", 0.7907, 0.6868, 0.57], ["O", 0.8768, 0.4842, 0.3977], ["O", 0.0036, 0.6724, 0.8756], ["O", 0.997, 0.2561, 0.8764], ["O", 0.6705, 0.2505, 0.0825], ["Sc", 0.9163, 0.2217, 0.5571], ["Nb", 0.7406, 0.7915, 0.1692], ["Sc", 0.4778, 0.6554, 0.111], ["Nb", 0.2551, 0.988, 0.4231], ["O", 0.1632, 0.7108, 0.0996], ["Nb", 0.7132, 0.3771, 0.3665], ["O", 0.8772, 0.53, 0.7421], ["O", 0.5645, 0.7257, 0.4437], ["O", 0.4459, 0.4078, 0.8687], ["O", 0.626, 0.9326, 0.2816], ["O", 0.1615, 0.8102, 0.3366], ["Nb", 0.8403, 0.8523, 0.5786], ["O", 0.2848, 0.4244, 0.3703], ["Sc", 0.649, 0.0985, 0.9853], ["O", 0.1922, 0.423, 0.595]]}, "structure_after_r2scan": {"lattice_angstrom": [[11.213, -0.052, -0.016], [-0.052, 11.222, 0.031], [-0.016, 0.031, 11.082]], "sites_fractional": [["O", 0.4743, 0.7911, 0.7831], ["O", 0.7564, 0.9342, 0.0649], ["O", 0.9792, 0.8247, 0.486], ["O", 0.0722, 0.5741, 0.2855], ["Sc", 0.7214, 0.0737, 0.3539], ["Sc", 0.0828, 0.808, 0.9606], ["O", 0.1755, 0.3674, 0.022], ["Sc", 0.1866, 0.2366, 0.6046], ["O", 0.3959, 0.2272, 0.3101], ["O", 0.5331, 0.435, 0.3535], ["Nb", 0.6183, 0.8286, 0.8628], ["O", 0.4351, 0.3439, 0.5923], ["Sc", 0.4767, 0.1945, 0.4765], ["O", 0.6567, 0.8726, 0.6427], ["O", 0.0159, 0.9785, 0.924], ["Nb", 0.2107, 0.6615, 0.2438], ["Nb", 0.6622, 0.0488, 0.6491], ["Sc", 0.0737, 0.4433, 0.4407], ["O", 0.4951, 0.0494, 0.0634], ["Nb", 0.3803, 0.1221, 0.1554], ["O", 0.8019, 0.9989, 0.5035], ["Sc", 0.0686, 0.5586, 0.7398], ["O", 0.956, 0.3879, 0.5929], ["Nb", 0.4989, 0.8386, 0.3326], ["O", 0.7042, 0.4313, 0.5372], ["O", 0.829, 0.1074, 0.9451], ["O", 0.8316, 0.8016, 0.3022], ["O", 0.2255, 0.5367, 0.838], ["O", 0.6234, 0.2282, 0.3613], ["O", 0.738, 0.7264, 0.8387], ["O", 0.8199, 0.6638, 0.0942], ["O", 0.3949, 0.6316, 0.9518], ["O", 0.4001, 0.8714, 0.4782], ["Nb", 0.1324, 0.7377, 0.5196], ["O", 0.0761, 0.2609, 0.4458], ["O", 0.2437, 0.6343, 0.4452], ["O", 0.1757, 0.6959, 0.6794], ["O", 0.6049, 0.7099, 0.228], ["O", 0.2394, 0.8086, 0.8703], ["O", 0.8382, 0.2343, 0.3885], ["Sc", 0.8431, 0.5922, 0.9147], ["Sc", 0.9919, 0.8934, 0.3049], ["Nb", 0.594, 0.3682, 0.9981], ["Nb", 0.3183, 0.6827, 0.8074], ["O", 0.5879, 0.0502, 0.4898], ["O", 0.3013, 0.1217, 0.51], ["O", 0.5166, 0.479, 0.1088], ["Sc", 0.4954, 0.7735, 0.5949], ["O", 0.2411, 0.0861, 0.1007], ["Nb", 0.0222, 0.3226, 0.0256], ["Sc", 0.9463, 0.0956, 0.8014], ["O", 0.8838, 0.0411, 0.2522], ["O", 0.7407, 0.4392, 0.221], ["O", 0.3967, 0.2973, 0.0987], ["O", 0.5271, 0.1506, 0.669], ["O", 0.3815, 0.7487, 0.2408], ["O", 0.5773, 0.7864, 0.0168], ["O", 0.5677, 0.2304, 0.8814], ["Sc", 0.3189, 0.4629, 0.9851], ["Nb", 0.8424, 0.5247, 0.5762], ["O", 0.0181, 0.6008, 0.5512], ["O", 0.0451, 0.146, 0.6568], ["O", 0.3756, 0.9921, 0.296], ["Nb", 0.9182, 0.0192, 0.0629], ["O", 0.9918, 0.8725, 0.1225], ["O", 0.7926, 0.1504, 0.6808], ["O", 0.9962, 0.3545, 0.2158], ["O", 0.1103, 0.0386, 0.3507], ["Nb", 0.4448, 0.2805, 0.7564], ["Sc", 0.9082, 0.5124, 0.2041], ["O", 0.3976, 0.6285, 0.6478], ["O", 0.8937, 0.9129, 0.7167], ["O", 0.7023, 0.4647, 0.9306], ["O", 0.2956, 0.2252, 0.7645], ["O", 0.6389, 0.998, 0.8269], ["O", 0.3158, 0.5367, 0.169], ["Sc", 0.9984, 0.1915, 0.2905], ["O", 0.9353, 0.4677, 0.0226], ["O", 0.0087, 0.1604, 0.1044], ["Nb", 0.4058, 0.3937, 0.2552], ["O", 0.1905, 0.8964, 0.5568], ["Sc", 0.3392, 0.4949, 0.5339], ["O", 0.7897, 0.6841, 0.5728], ["O", 0.8767, 0.481, 0.3975], ["O", 0.0067, 0.6725, 0.8755], ["O", 0.9967, 0.2598, 0.8752], ["O", 0.6681, 0.2498, 0.0867], ["Sc", 0.9195, 0.2249, 0.5567], ["Nb", 0.7396, 0.7905, 0.1677], ["Sc", 0.4763, 0.6555, 0.1118], ["Nb", 0.2528, 0.9843, 0.4237], ["O", 0.1652, 0.7166, 0.1009], ["Nb", 0.7156, 0.3745, 0.3682], ["O", 0.879, 0.528, 0.744], ["O", 0.5719, 0.7392, 0.444], ["O", 0.4492, 0.4099, 0.8683], ["O", 0.6249, 0.9364, 0.2729], ["O", 0.1601, 0.8108, 0.339], ["Nb", 0.838, 0.8503, 0.581], ["O", 0.2844, 0.423, 0.3697], ["Sc", 0.648, 0.1009, 0.9855], ["O", 0.1896, 0.4239, 0.5962]]}, "run_times": ["r²SCAN and HSE06 on the channel's crystal in our DFT code (4 atoms): 11 s on 16 vCPUs (Intel Xeon).", "melt and quench of the insulator on the channel with PET-MAD, 10 runs (285 atoms): 1,416 to 2,450 s each on 16 vCPUs (AMD EPYC).", "r²SCAN relaxation of the stack in our DFT code, 10 runs (375 atoms): 530 to 1,144 s each on 16 vCPUs (AMD EPYC, Intel Xeon).", "melt, quench and vibrations of the glass with PET-MAD, on its energy's gradient, 6 runs (102 atoms): 2,615 to 4,634 s each on 4 vCPUs (AMD EPYC).", "r²SCAN relaxation of the glass in our DFT code, 6 runs (102 atoms): 114 to 971 s each on 16 vCPUs (AMD EPYC, Intel Xeon).", "levels of the glass in our DFT code, once with HSE06 and twice with dielectric-dependent PBE0, 6 runs (102 atoms): 189 to 408 s each on 16 vCPUs (AMD EPYC, Intel Xeon)."]}